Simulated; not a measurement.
{"formula": "In2AlN3", "space_group": "Cmc2_1", "property": "electric field gradients and quadrupole couplings", "method": {"name": "r²SCAN", "program": "dft", "known_error": "In our tests on 74 crystals, 83 quadrupole couplings of various elements lay typically 10% from the measured ones, and within 25% four times in five, though small ones can be far off."}, "notes": ["The gradients are for atoms at rest. Vzz is the tensor's principal value of largest size. A coupling is the size of eQVzz/h, for the isotope's tabulated quadrupole moment Q (Stone, IAEA, INDC(NDS)-0833, 2021). A site's number counts its element's sites in the structure's order.", "Spin–orbit coupling is left out, which can move the gradients at and beside In. In our tests it moved some heavy elements' by next to nothing, and Bi's in Bi₂Se₃ by over half.", "The remaining notes are on the crystal's structure and ground state.", "The gap in r²SCAN is typically 20 to 30% too narrow, by our tests."], "structure": {"cell": {"a": 10.206, "b": 5.874, "c": 5.442}, "sites": [["In", "8b", 0.1619, 0.1736, 0], ["Al", "4a", 0, 0.341, 0.4976], ["N", "4a", 0, 0.3681, 0.1487], ["N", "8b", 0.1512, 0.1817, 0.601]], "relaxed_in": "r²SCAN", "starting_structure": "a calculated one from the Alexandria database"}, "values": {"sites": {"In": {"Vzz_1e21_V_per_m2": 2.44, "asymmetry": 0.05, "isotope": "115In", "quadrupole_coupling_size_MHz": 45.6, "highest_NQR_line_MHz": 7.6}, "Al": {"Vzz_1e21_V_per_m2": 0.166, "asymmetry": 0.33, "Vzz_axis": "at 55° to its shortest bond (to N)", "isotope": "27Al", "quadrupole_coupling_size_MHz": 0.587, "highest_NQR_line_MHz": 0.172}, "N1": {"Vzz_1e21_V_per_m2": -2.52, "asymmetry": 0.34, "isotope": "14N", "quadrupole_coupling_size_MHz": 1.24, "highest_NQR_line_MHz": 1.04}, "N2": {"Vzz_1e21_V_per_m2": -1.74, "asymmetry": 0.22, "isotope": "14N", "quadrupole_coupling_size_MHz": 0.862, "highest_NQR_line_MHz": 0.695}}}, "ground_state": {"method": "r²SCAN", "program": "dft", "energy_above_hull_meV_per_atom": 12, "magnetic_order": "none"}, "notes_on_the_results": {"notes": ["By Löwdin's projections, Al's p orbital along the axis of Vzz holds 0.45 electrons, and the two across it 0.46 each on average. These counts move charge from anions to cations, so they compare only between sites with like neighbours, and to about 0.03 electron. In our tests an imbalance of under 0.2 electron followed the gradient poorly."]}, "run_times": {"this_property": ["r²SCAN single point with electric field gradients (12 atoms, 240 k-points): 13 s on 4 vCPUs (AMD EPYC).", "r²SCAN single point (12 atoms, 240 k-points): 15 s on 4 vCPUs (AMD EPYC).", "Together these used 1.9 vCPU-minutes."]}}